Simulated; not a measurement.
{"film": "amorphous Nb₂O₅", "guest": "Mg", "method": "Plane-wave PAW DFT in our DFT code, at Γ, in fixed periodic cells with one added atom of the guest. Many starts were proposed by a learned potential, and r²SCAN found every structure here, with a cutoff of 330 eV, coarse grids and a held total spin. Energies are single points at those structures, with a free spin and the program's search for lower electronic states, in r²SCAN, r²SCAN+rVV10 and PBEsol at 570 eV, and in HSE06 and DD-PBE0 at 510 eV. (The cutoffs are smooth, and the program's warnings quote their upper ends, 10% higher.) Another method may prefer another site, spin or path than r²SCAN's. DD-PBE0 is PBE0 with 1/ε∞ of exact exchange, here 0.21. A full shell with a wide gap was tested for a magnetic state only in r²SCAN. There is no spin–orbit coupling, and no thermal or zero-point term. A cell's highest filled and lowest empty Kohn–Sham levels are given where they lie at the guest, shifted for its images, which can put them outside the gap.", "cells": "The film is modelled by 6 periodic cells, with no surface, which were chosen from 8 for a low energy and a wide gap. First the learned potential PET-MAD-S 1.6 quenched them from the melt at a median rate of about 60 K/ps, with springs to keep hot anions from pairing. r²SCAN, in an earlier build of our DFT code, then aged each by keeping whichever of over 100 local disturbances lowered it, and r²SCAN+rVV10 relaxed it to zero stress. This record uses 2 of them.", "check_against_measurements": "We found no measured energy of solution or charge level to check these against. Ten ions' bonds in silica, two silicate glasses and As₂Se₃ were a mean of 3.7% from those in X-ray absorption, and mostly too long, which missed our mark of 3%. The measured ions have compensating charges nearby, which these lack, and six are in a glass of another composition.", "known_errors": "Cells scatter by a median 0.14 eV, and in 10 trials another seed's first search moved the stablest energy by a mean of 0.15 eV (each about 6% of a typical one), and at worst by 0.65 eV. In cells four times as large, 9 energies at charge +1 moved by a mean of 0.02 eV (about 1%), 16 at +2 by 0.10 eV (2%), and 10 at higher charges by 0.25 eV (5%), and at worst by 0.53 eV. About a tenth of charged sites have a potential that is centred away from the guest, and can be further off. VASP's r²SCAN, at the same structures, differed from 21 energies of solution by a mean of 0.04 eV (1.5%). A search twice as hard found a site over 0.1 eV lower for 16 of 81 charges, and ended that much higher for 3. Real films have rarer and deeper sites, and other defects, than a few small cells do, and their density may differ.", "film_alone": {"atoms_in_a_cell": {"Nb": 30, "O": 75}, "density_g_per_cm3": 4.68, "r²SCAN_permittivity_at_Γ_as_a_median_of_three_cells": {"static": 28.26, "optical": 4.8}, "gap_at_Γ_eV": {"r²SCAN": 3.12, "r²SCAN+rVV10": 3.12, "PBEsol": 2.72, "HSE06": 4.12, "DD-PBE0": 4.53}}, "definitions": "An energy of solution is that of moving one atom from its own crystal (hcp Mg, relaxed in each semilocal method on a dense mesh), or from the vacuum, to the lowest site found in a cell. Any electrons go to or from the middle of that method's gap. A real contact sets another Fermi level, and each eV higher adds the charge × 1 eV, so a negative energy needn't mean that the metal dissolves. A charge is the whole cell's, and needn't be the guest's oxidation state. Its images are corrected by Kumagai and Oba's scheme. Charges from 0 to +2 were tried. A learned potential relaxed over 100 starts in a cell, in its voids and its bonds, and at each charge r²SCAN relaxed the lowest few and some others. In cell 1 r²SCAN also started from low sites found there for Au, Ru and Rh. In cell 2 r²SCAN also started from low sites found there for W, Cu and Fe. The guest replaces no atom, so a slow reaction with the film could end lower. A charge has values only if r²SCAN leaves no loose electron, hole or spin in the film in at least half of the cells, though the film's own bonds may take up or give a pair of electrons. A level under 0 or over the gap lies in a band. Two of the film's atoms count as bonded up to 0.33 Å over their covalent radii's sum, unless both are Si, Ge, B or P and they share two or more N, O or C neighbours. A bond is listed as broken or made only if their distance also changes by over 0.5 Å, and a metal's contacts with metals, Si or Ge aren't listed.", "stablest_charge_at_mid-gap": {"r²SCAN": "+2", "r²SCAN+rVV10": "+2", "PBEsol": "+2", "HSE06": "+2", "DD-PBE0": "+2"}, "its_mean_energy_of_solution_eV": {"from_its_crystal": {"r²SCAN": -5.55, "r²SCAN+rVV10": -5.66, "PBEsol": -5.07}, "from_the_free_atom": {"r²SCAN": -7.26, "r²SCAN+rVV10": -7.47, "PBEsol": -6.78, "HSE06": -7.32, "DD-PBE0": -7.18}}, "methods_agree_on": {"the_sign_from_its_crystal": true, "the_sign_from_the_free_atom": true}, "by_charge": {"+2": {"mean_from_its_crystal_eV": {"r²SCAN": -5.55, "r²SCAN+rVV10": -5.66, "PBEsol": -5.07}, "mean_from_the_free_atom_eV": {"r²SCAN": -7.26, "r²SCAN+rVV10": -7.47, "PBEsol": -6.78, "HSE06": -7.32, "DD-PBE0": -7.18}, "r²SCAN_lowest_sites": {"cell 1": {"charge_correction_in_that_eV": 0.22, "film's_bonds_changed": "none", "neighbours_Å": "O 2.06, O 2.12, O 2.12, O 2.16, O 2.16, O 2.28", "guest's_Bader_charge_e": 1.78, "cell's_moment_μB": 0, "atoms_within_3.6_Å_of_the_guest_xyz": "O 0.70 -1.64 1.03; O -0.34 1.56 1.39; O -2.12 -0.05 0.09; O 0.10 0.94 -1.94; O 1.96 0.83 0.41; O 0.52 -1.63 -1.50; O -1.59 2.63 -0.68; O 1.37 0.00 2.88; Nb 1.24 2.02 2.15; Nb 0.93 -0.41 -3.04; Nb -2.56 1.92 0.81; Nb 3.32 0.03 -0.48; O 2.54 0.13 -2.25; O -1.34 -0.92 -3.05; Nb 1.49 -3.14 -0.31; Nb -0.19 2.94 -1.91; O 2.92 -1.91 -0.50; Nb -3.19 -1.52 0.40"}, "cell 2": {"from_its_crystal_eV": -5.66, "charge_correction_in_that_eV": 0.29, "film's_bonds_changed": {"broken": {"Nb–O": 5}, "made": {"Nb–O": 5}}, "neighbours_Å": "O 2.04, O 2.05, O 2.12, O 2.14, O 2.21, O 2.37", "guest's_Bader_charge_e": 1.78, "cell's_moment_μB": 0, "atoms_within_3.6_Å_of_the_guest_xyz": "O -0.83 0.60 1.76; O 1.52 -0.30 1.35; O 0.66 1.55 -1.28; O -1.24 -1.74 0.03; O -1.44 0.22 -1.66; O 0.80 -1.56 -1.60; Nb -0.99 -1.91 -2.02; O 1.03 2.66 1.35; Nb 0.68 -0.37 3.14; Nb -0.52 1.51 -2.94; O -0.41 -1.98 2.71; Nb 1.55 3.01 -0.44; Nb -1.21 -3.11 1.28"}}}}, "charges_with_no_value": {"0": "In r²SCAN an electron lies in the film, away from the guest, in most or all of the cells.", "+1": "In r²SCAN an electron lies in the film, away from the guest, in most or all of the cells."}, "doubts": ["Some of these results are doubtful; see the notes after them."], "notes_on_the_results": {"doubts": ["At charge +2 in cell 2, the film ends 0.67 eV lower in r²SCAN once the guest is taken out again, and that gain isn't counted."]}, "run_times": ["the guest's starting places, by geometry alone, 2 runs: 18 s each on 4 vCPUs (Intel Xeon).", "relaxations with a learned potential, and not DFT, 12 runs (106 atoms): 8 to 17 s each on one shared H100.", "relaxations at each charge, in r²SCAN at the searches' cutoff, in our DFT code, 2 runs (106 atoms): 1,693 to 2,163 s each on 8 vCPUs (Intel Xeon).", "relaxations at each charge, in r²SCAN at the searches' cutoff, in our DFT code, 3 runs (106 atoms): 2 to 274 s each on 4 vCPUs (AMD EPYC 9755).", "single points in r²SCAN, then r²SCAN+rVV10, then PBEsol, with the search for lower states, in our DFT code, 4 runs (105 to 106 atoms): 90 to 663 s each on 8 vCPUs (AMD EPYC, AMD EPYC 9755, Intel Xeon).", "single points in HSE06, then DD-PBE0, with the search for lower states, in our DFT code, 2 runs (105 atoms): 14 to 19 s each on one H200.", "relaxations of the film with the guest taken out, in r²SCAN at the searches' cutoff, in our DFT code, 2 runs (105 atoms): 63 to 94 s each on 4 vCPUs (AMD EPYC 9755).", "single points in HSE06, then DD-PBE0, with the search for lower states, in our DFT code, 2 runs (106 atoms): 20 s each on one H100.", "single points in r²SCAN, with the search for lower states, in our DFT code (105 atoms): 65 s on 8 vCPUs (AMD EPYC 9755).", "the free atom in r²SCAN, in our DFT code (1 atoms): 39 s on 8 vCPUs (AMD EPYC).", "the free atom in r²SCAN+rVV10, in our DFT code (1 atoms): 51 s on 8 vCPUs (AMD EPYC).", "the free atom in PBEsol, in our DFT code (1 atoms): 7 s on 8 vCPUs (AMD EPYC).", "the free atom in HSE06, in our DFT code (1 atoms): 27 s on 8 vCPUs (AMD EPYC).", "the free atom in DD-PBE0, in our DFT code (1 atoms): 33 s on 8 vCPUs (AMD EPYC).", "the guest's own crystal, relaxed in r²SCAN, in our DFT code (2 atoms): 18 s on 8 vCPUs (AMD EPYC).", "the guest's own crystal, relaxed in r²SCAN+rVV10, in our DFT code (2 atoms): 13 s on 8 vCPUs (AMD EPYC).", "the guest's own crystal, relaxed in PBEsol, in our DFT code (2 atoms): 9 s on 8 vCPUs (AMD EPYC)."]}